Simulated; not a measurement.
{"formula": "CaPd3Ti4O12", "space_group": "Im-3", "property": "orbital make-up of the electronic states", "method": {"name": "r²SCAN, with Löwdin's projections of the states", "program": "our DFT code", "known_error": "In our tests on 61 crystals, our DFT code and VASP agreed within 0.05 eV on a centre and 1 point on a share nine times in ten, but another choice of orbitals often changes a share by 10 to 60% of itself, and typically moves a centre by 0.1 eV, or by 0.3 for an early metal's d and 0.7 for a metal's p."}, "notes": ["Our DFT code projects the states on free atoms' orbitals, made orthogonal by Löwdin's method, and our own script averages over energy, so counts and shares are approximate.", "A shell's centre is the mean energy of the middle 80% of its filled states, over all its element's atoms, and its marks are the means around their 10% and 90% points. Its count includes its share of the bonds, so a formally empty shell has one too.", "What a shell has below the lowest energy that is counted, as in the 2s bands of N, O and F, is left out, so its count can be short.", "Energies are from the valence-band top, and states are counted down to −12 eV. A shell may have gaps between its marks, so its centre is a mean and needn't be a level. Weight in a distant band can pull a mark far out, and the centre too.", "The shares of the highest filled and the lowest empty state are means over any states that are degenerate with them. Those within 0.3 eV can differ, since a flatter band nearby can outweigh that state.", "The rest of the states lies in shells that aren't named, such as most elements' outer s, or in no orbital, as between the atoms. Most metals' empty p shells aren't projected on, so their neighbours' counts and shares take in part of that weight.", "The empty d shell of Ca is projected on for the shares, and not for the counts.", "The d shell of Ca is wide enough to take in part of the neighbours' states, so its weight in the filled states can be too high.", "The remaining notes are on the crystal's structure and ground state.", "The measured crystal that matches it was made under high pressure, and may be only metastable at normal pressure."], "caution": "The crystal's structure or ground state is in some doubt; see the notes after the results.", "structure": {"cell": {"a": 7.494}, "sites": [["Ca", "2a", 0, 0, 0], ["Pd", "6b", 0, 0.5, 0.5], ["Ti", "8c", 0.25, 0.25, 0.25], ["O", "24g", 0, 0.179, 0.2947]], "relaxed_in": "r²SCAN", "starting_structure": "a measured one from the Crystallography Open Database"}, "values": {"filled_shells": {"Pd 4d": {"electrons_per_atom": 8.5, "centre_eV": -2.01, "lower_mark_eV": -5.7, "upper_mark_eV": -0.4}, "Ti 3d": {"electrons_per_atom": 1.9, "centre_eV": -4.77, "lower_mark_eV": -6.2, "upper_mark_eV": -2.0}, "O 2p": {"electrons_per_atom": 4.9, "centre_eV": -4.13, "lower_mark_eV": -6.1, "upper_mark_eV": -1.6}}, "shares_within_0.3_eV_of_the_valence_band_top_percent": {"Pd 4d": 58, "O 2p": 34, "Ti 3d": 1, "Ca 3d": 1, "the rest": 5}, "shares_within_0.3_eV_of_the_conduction_band_bottom_percent": {"Ti 3d": 57, "Pd 4d": 31, "O 2p": 9, "the rest": 3}, "shares_of_the_highest_filled_state_percent": {"Pd 4d": 57, "O 2p": 29, "Ti 3d": 1, "the rest": 12}, "shares_of_the_lowest_empty_state_percent": {"Ti 3d": 53, "Pd 4d": 38, "O 2p": 6, "the rest": 3}}, "ground_state": {"method": "r²SCAN", "program": "our DFT code", "energy_above_hull_meV_per_atom": 80, "magnetic_order": "none"}, "notes_on_the_results": {"notes": ["The remaining notes are on the crystal's structure and ground state.", "In our tests on compounds of Rh, Ir, Pd, Pt or Au with oxygen or a halogen, so narrow a gap in r²SCAN was typically 45 to 65% narrower than HSE06's, which may itself be too wide."]}, "run_times": {"this_property": ["Our DFT code, r²SCAN single point with density of states, 2 runs (20 atoms, 6×6×6 k-mesh, 11×11×11 k-mesh for the density of states): 14 to 20 s each on 16 vCPUs (AMD EPYC).", "Of these, the runs added for the analysis of the shells (methods run: r²SCAN) used 3.7 vCPU-minutes.", "Of these, the runs added for the analysis of the band edges (methods run: r²SCAN) used 5.3 vCPU-minutes.", "A calculation may also rest on runs that weren't added for it."]}}